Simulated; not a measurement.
{"formula": "MgGaSn2", "space_group": "P4/mmm", "property": "relaxed structure and formation energy", "method": {"name": "r²SCAN", "program": "dft", "known_error": "On alloys and other crystals with few anions or none in our tests, it missed measured formation enthalpies by 0.05 eV per atom and volumes by 1.5% on average. Its competing phases and elements may have used any of our builds. Put on one zero, their energies agreed within 0.13 meV per atom in nine of ten, but about one magnetic run in fifty ended in another state."}, "notes": ["A learned potential took the relaxation's first steps, and DFT finished it. No distortion of lower symmetry was looked for, except any that an order of spins or orbitals brings, so the crystal may be unstable against one.", "The values with spin–orbit coupling rest on a further run, with no atom moved. All the others leave it out.", "The hull is built from a list of measured and predicted phases of these elements, in the same method. Most of those were relaxed by a learned potential and then loosely by DFT, which in a few left the potential's cell as it was.", "The states at the Fermi level are averaged over about 0.1 eV.", "The formation energy is relative to hcp Mg, α-Ga and grey Sn.", "Our list of phases has no other structure of this formula, so none was compared.", "r²SCAN puts grey tin, the reference for Sn, about 0.1 eV per atom too far below white tin, the metal (against the real difference in Mehl et al., arXiv:2010.07168). So a metal's formation energy can be about 0.1 eV too high for each Sn atom, as our fit to measured intermetallics also finds, with a wide scatter. That changes its energy above the hull only where elemental Sn is a competing phase."], "structure": {"cell": {"a": 4.642, "c": 4.286}, "sites": [["Mg", "1a", 0, 0, 0], ["Ga", "1c", 0.5, 0.5, 0], ["Sn", "2e", 0, 0.5, 0.5]], "relaxed_in": "r²SCAN", "before_relaxation": {"source": "a calculated one from the Alexandria database", "space_group": "P4/mmm", "cell": {"a": 4.574, "c": 4.555}, "sites": [["Mg", "1a", 0, 0, 0], ["Ga", "1c", 0.5, 0.5, 0], ["Sn", "2e", 0, 0.5, 0.5]]}}, "values": {"formation_energy_eV_per_atom": 0.067, "energy_above_hull_meV_per_atom": 174, "cohesive_energy_eV_per_atom": 2.7, "band_gap_eV": 0.0, "states_at_fermi_level_per_eV_per_atom": 0.44, "unenhanced_sommerfeld_coefficient_mJ_per_K2_per_mol_of_atoms": 1.03, "density_g_per_cm3": 5.96, "volume_Å3_per_atom": 23.09, "magnetic_order": "none", "formation_energy_with_spin_orbit_eV_per_atom": 0.07, "band_gap_with_spin_orbit_eV": 0.0, "states_at_fermi_level_with_spin_orbit_per_eV_per_atom": 0.45, "dimensions_of_bonding": 3, "is_polar": false, "nearest_neighbours_Å": {"Ga–Sn": 3.16, "Mg–Sn": 3.16}, "neighbours": {"Mg": "8 Sn at 3.16 Å and 4 Ga at 3.28 Å [cuboctahedron]", "Ga": "8 Sn at 3.16 Å and 4 Mg at 3.28 Å", "Sn": "4 Mg at 3.16 Å, 4 Ga at 3.16 Å and 4 Sn at 3.28 Å [cuboctahedron]"}, "lowest_mixture_of_other_formulas": [{"formula": "Sn", "share_of_atoms": 0.425}, {"formula": "Mg2Ga5", "space_group": "I4/mmm", "share_of_atoms": 0.35, "formation_energy_eV_per_atom": -0.137, "structure_is_from": "the Materials Project"}, {"formula": "Mg2Sn", "space_group": "Fm-3m", "share_of_atoms": 0.225, "formation_energy_eV_per_atom": -0.26, "structure_is_from": "the Materials Project"}], "energy_above_that_mixture_meV_per_atom": 174}, "notes_on_the_results": {"notes": ["No moments survive from a start with parallel spins."]}, "run_times": {"relaxation_and_ground_state": ["The learned potential PET-MAD, first guess at the structure, which DFT may not use (4 atoms): 13 s on 4 vCPUs (Intel Xeon).", "r²SCAN single point, 3 runs (4 atoms): from 5 s (320 k-points, light settings) to 7 s (320 k-points, spin-polarised, light settings) on 4 vCPUs (AMD EPYC), summing to 19 s.", "r²SCAN relaxation (4 atoms, 384 k-points, 4 steps): 8 s on 4 vCPUs (AMD EPYC).", "r²SCAN relaxation (4 atoms, 2,304 k-points, 6 steps): 13 s on 16 vCPUs (AMD EPYC).", "r²SCAN single point with band energies (4 atoms, 490 k-points, bands at 229 k-points): 8 s on 4 vCPUs (AMD EPYC).", "r²SCAN single point with density of states (4 atoms, 1,458 k-points): 15 s on 4 vCPUs (AMD EPYC).", "r²SCAN+SOC single point with density of states (4 atoms, 1,458 k-points): 14 s on 16 vCPUs (AMD EPYC).", "Together these used 11 vCPU-minutes."]}}